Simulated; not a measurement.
{"formula": "Li3Tl3PdO8", "space_group": "R-3m", "property": "band gap", "method": {"name": "HSE06, without phonons or spin–orbit coupling, but for the values that name the coupling", "program": "dft", "known_error": "We have no test on such crystals, and in our tests on nine compounds of Pd, Pt or Ir without moments, none an oxide, fluoride or chloride, HSE06 missed the measured gap by 0.3 eV on average, either way."}, "notes": ["The change that spin–orbit coupling makes to the gap is from HSE06 made self-consistent with it."], "values": {"band_gap_eV": 2.28, "gap_type": "direct", "valence_top_at": "Γ", "conduction_bottom_at": "Γ", "least_direct_gap_eV": 2.28, "band_gap_with_spin_orbit_eV": 2.26, "least_direct_gap_with_spin_orbit_eV": 2.26}, "structure": {"cell": {"a": 6.542, "c": 14.771}, "sites": [["Li", "9d", 0.5, 0, 0.5], ["Tl", "9e", 0.5, 0, 0], ["Pd", "3a", 0, 0, 0], ["O", "6c", 0, 0, 0.2496], ["O", "18h", 0.1459, 0.8541, 0.0769]], "relaxed_in": "r²SCAN", "starting_structure": "a guess, made by putting other elements into a known structure and scaling its cell"}, "ground_state": {"method": "r²SCAN", "program": "dft", "energy_above_hull_meV_per_atom": 50, "band_gap_eV": 1.4, "band_gap_with_spin_orbit_eV": 1.36, "magnetic_order": "none"}, "run_times": {"this_property": ["HSE06 single point with band energies (15 atoms, 80 k-points, bands at 2 k-points): 36 s on 16 vCPUs (Intel Xeon).", "HSE06 single point (15 atoms, 3×3×3 k-mesh): 9 s on 16 vCPUs (Intel Xeon).", "HSE06+SOC single point (15 atoms, 3×3×3 k-mesh): 55 s on 16 vCPUs (Intel Xeon).", "Together these used 27 vCPU-minutes."]}}